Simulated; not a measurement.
{"formula": "SrPtAl", "space_group": "P2_13", "property": "electric field gradients and quadrupole couplings", "method": {"name": "r²SCAN", "program": "dft", "known_error": "These runs use's own PAW data, which differ from the ground state's."}, "notes": ["The gradients are for atoms at rest. Vzz is the tensor's principal value of largest size. A coupling is the size of eQVzz/h, for the isotope's tabulated quadrupole moment Q (Stone, IAEA, INDC(NDS)-0833, 2021).", "Spin–orbit coupling is left out, which can move the gradients at and beside Pt. In our tests it moved some heavy elements' by next to nothing, and Bi's in Bi₂Se₃ by over half.", "We haven't compared a gradient at Pt with measurement, so the known error doesn't cover it."], "caution": "Some of these results are doubtful; see the notes after them.", "values": {"sites": {"Sr": {"Vzz_1e21_V_per_m2": 0.17, "asymmetry": 0.0, "isotope": "87Sr", "quadrupole_coupling_size_MHz": 1.26, "highest_NQR_line_MHz": 0.21}, "Pt": {"Vzz_1e21_V_per_m2": 24.0, "asymmetry": 0.0, "Vzz_axis": "along ⟨111⟩"}, "Al": {"Vzz_1e21_V_per_m2": 4.66, "asymmetry": 0.0, "isotope": "27Al", "quadrupole_coupling_size_MHz": 16.5, "highest_NQR_line_MHz": 4.95}}}, "structure": {"cell": {"a": 6.716}, "sites": [["Sr", "4a", 0.0937, 0.0937, 0.0937], ["Pt", "4a", 0.8265, 0.8265, 0.8265], ["Al", "4a", 0.4016, 0.4016, 0.4016]], "relaxed_in": "r²SCAN", "starting_structure": "a guess, made by putting other elements into another crystal's structure, and relaxing or resizing it with learned potentials"}, "ground_state": {"method": "r²SCAN", "program": "dft", "energy_above_hull_meV_per_atom": 0, "magnetic_order": "none"}, "notes_on_the_results": {"notes": ["Among the atoms of Pt, Vzz lies along 4 different directions.", "By Löwdin's projections in the DFT code, Pt's d orbitals hold 9.14 electrons, and dxy + dx²−y² − (dxz + dyz)/2 − dz² is −0.13, with z along the axis of Vzz. These counts move charge from anions to cations, so they compare only between sites with like neighbours, and to about 0.03 electron. A positive imbalance makes Vzz more positive, but uneven p orbitals, which aren't counted, often outweigh it.", "The gradient at Pt is what is left of large parts that cancel.", "At Sr and Al, a coarser mesh of k-points may change the gradient by up to a quarter, or by 0.04 × 10²¹ V/m² where it is small."]}, "run_times": {"this_property": ["r²SCAN single point with electric field gradients (12 atoms, 686 k-points): 50 s on 4 vCPUs (Intel Xeon).", "r²SCAN single point with electric field gradients on a coarser k-mesh as a check (12 atoms, 432 k-points): 37 s on 4 vCPUs (Intel Xeon).", "r²SCAN single point (12 atoms, 432 k-points): 30 s on 4 vCPUs (Intel Xeon).", "Together these used 7.8 vCPU-minutes."]}}